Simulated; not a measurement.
{"title": "Diffusion of C through CoAl, as an interstitial", "series": ["C in intermetallic compounds, between the sites", "Light impurities in CoAl, between the sites"], "method": "Plane-wave PAW DFT in VASP 6.6.1, in a neutral periodic cell of the ideal crystal, of fixed size, with no spin–orbit coupling. The supercells have no spin, though PBEsol tested the guest's main structures for a moment. The learned potentials PET-MAD-S 1.6 and PET-OMat-S 1.0 proposed structures and shaped the optimiser's steps, and give none of the values. r²SCAN relaxed them with quicker settings: a coarse 2×2×2 k-mesh, a smearing of 0.2 eV, a cutoff of 400 eV, and softer PAW datasets, some with fewer semicore shells. Those also gave the guest's force constants, by central differences with the host held still. Its final energies are single points at 500 eV, with the recommended or harder datasets, on a 5×5×5 mesh in the coarse mesh's density (Harris's energy), extrapolated from a smearing of 0.1 eV to none. For those each structure was given any symmetry that it had within 0.1 Å, and stretched to those datasets' lattice, which was relaxed at 800 eV. r²SCAN+rVV10, PBEsol and RPBE gave single points at those structures on the coarse mesh, stretched to each one's own lattice (for r²SCAN+rVV10 only to first order, by the pressure), and take r²SCAN's correction for the mesh and its force constants. Each relaxed its own gases and elements.", "search": "Between them the potentials found 11 forms and tried 51 paths. r²SCAN's runs on those that could matter numbered 3 for single points, 1 for relaxations and 1 for searches for saddles. Each new saddle that converged was followed down to its ends. Twenty random cases were searched again, harder and from another seed but with the same potentials. They gave no path that was over 0.02 eV (1%) lower. The guest may push out a host atom that stays near, but the crystal has no other defect. In a real film, grain boundaries are often much faster than the lattice.", "definitions": "A migration barrier is the highest saddle of the lowest path found on which the guest can travel without end in those directions, over its lowest form. Directions are on the conventional cell's three axes. The diffusivity is a lone interstitial's, from harmonic transition-state theory for each hop found, summed over the crystal's network of them. It counts only the guest's own vibrations, and leaves out the host's, tunnelling, recrossing, expansion, melting and changes of phase. The theory fails where a barrier is under a few kT, and an error of 0.1 eV is 0.75 decades at 400 °C. The activation energy and D₀ are those of the tangent to ln D against 1/kT. The permeability is the interstitials' steady flux times a film's thickness, with 1 bar of each named gas on one side and no guest on the other. It assumes a dilute solution, surfaces in equilibrium with the gases, and that no compound of the guest forms, so under a reactive gas it's only a coefficient, to be scaled down to the guest's real activity. A relaxation volume is the defect's swelling of the crystal at a fixed shape: the rise in the cell's pressure times its volume, over the bulk modulus for an even scaling of the perfect crystal. A free crystal's can differ much where the crystal is anisotropic or its atoms shift under pressure, and a small one even in sign. The strain energy is roughly what the even swelling would release, and hasn't been taken off.", "known_errors": "The main method was set against measurements of B, C, N or O in compounds: 1 of its activation energies was off by 8% (0.17 eV too high). That had too few cases for a verdict. Any other quantity here is unchecked. In tests, a still finer mesh moved barriers by up to 0.04 eV (3%) in eight cases, harder datasets at 600 eV by up to 0.01 eV (1%) in six, and a self-consistent density by as much in five. The fine mesh's own correction can be 0.2 eV (about 10%), so the path that the coarse one chose may not be quite the lowest. The cell's size wasn't tested. Relaxation volumes come from the coarse mesh, and were up to 12% off for five interstitials, and probably about 20% for copper's vacancy, though one doubtful test gave 50%. A hop that seemed to lie well under the highest had only one single point, which can miss its top.", "doubts": ["In tests with spin in another program, r²SCAN gave this crystal moments, alone or around a vacancy, which are probably an error of that functional. These runs leave them out."], "host": {"name": "CoAl", "structure": "CsCl type", "space_group": "Pm-3m (221)", "r²SCAN lattice constants, Å": [2.822, 2.822, 2.822], "r²SCAN bulk modulus, under a uniform stretch with no relaxation, GPa": 198, "supercell": "108 sites, about 12 Å or more from their images", "formation energy, eV per atom": {"r²SCAN": -0.57, "r²SCAN+rVV10": -0.56, "PBEsol": -0.63, "RPBE": -0.58}, "r²SCAN mean Bader charges, e": {"Co": -2.05, "Al": 2.05}}, "traps": "In r²SCAN, the Al vacancy binds this guest by 2.31 eV. In r²SCAN, the Co vacancy binds this guest by 0.40 eV. Such traps lower the effective diffusivity, but not the steady permeation by interstitials.", "values": {"migration barrier in all three dimensions, eV": {"static": {"r²SCAN": 0.69, "r²SCAN+rVV10": 0.69, "PBEsol": 0.65, "RPBE": 0.62}, "with zero-point energies": {"r²SCAN": 0.66, "r²SCAN+rVV10": 0.66, "PBEsol": 0.62, "RPBE": 0.58}}, "agreement": "r²SCAN, r²SCAN+rVV10, PBEsol and RPBE put the lowest static barrier from 0.62 to 0.69 eV, a spread of 10% of r²SCAN's value.", "diffusivity": {"log₁₀ D, with D in m²/s": {"100 °C": {"r²SCAN": -15.6, "r²SCAN+rVV10": -15.7, "PBEsol": -15.1, "RPBE": -14.6}, "400 °C": {"r²SCAN": -11.6, "r²SCAN+rVV10": -11.6, "PBEsol": -11.3, "RPBE": -11.0}, "800 °C": {"r²SCAN": -9.6, "r²SCAN+rVV10": -9.6, "PBEsol": -9.5, "RPBE": -9.3}}, "activation energy at 400 °C, eV": {"r²SCAN": 0.68, "r²SCAN+rVV10": 0.68, "PBEsol": 0.65, "RPBE": 0.61}, "log₁₀ D₀ at 400 °C, with D₀ in m²/s": {"r²SCAN": -6.4, "r²SCAN+rVV10": -6.4, "PBEsol": -6.4, "RPBE": -6.4}}, "log₁₀ of the permeability, in atoms m⁻¹ s⁻¹": {"under CH₄ and H₂": {"100 °C": {"r²SCAN": -45.4, "r²SCAN+rVV10": -44.2, "PBEsol": -40.4, "RPBE": -39.6}, "400 °C": {"r²SCAN": -12.8, "r²SCAN+rVV10": -12.1, "PBEsol": -10.0, "RPBE": -9.6}, "800 °C": {"r²SCAN": 2.6, "r²SCAN+rVV10": 3.0, "PBEsol": 4.3, "RPBE": 4.6}}}}, "the lowest form, in r²SCAN": {"form": "The guest lies 1.41 Å from the nearest site, which is one of Co.", "guest's nearest atoms' distances, Å": {"Co": [1.69, 1.69], "Al": [2.07, 2.07, 2.07, 2.07]}, "guest's Bader charge, e": -1.97, "guest's Bader volume, Å³": 11.5, "quanta of the guest's vibrations, meV": [65, 65, 129], "relaxation volume, Å³": 11.3, "strain energy of the fixed cell, eV": 0.06, "atoms around the guest (x y z from it, Å)": "Co 0.00 0.00 1.69; Co 0.00 0.00 -1.69; Al -1.46 -1.46 0.00; Al 1.46 1.46 0.00; Al -1.46 1.46 0.00; Al 1.46 -1.46 0.00; Co -2.81 0.00 -1.44; Co 0.00 -2.81 -1.44; Co -2.81 0.00 1.44; Co 0.00 -2.81 1.44; Co 0.00 2.81 -1.44; Co 2.81 0.00 -1.44; Co 0.00 2.81 1.44; Co 2.81 0.00 1.44"}, "the highest saddle for travel in all three dimensions, in r²SCAN": {"on a hop in which": "the guest moves 1.41 Å", "form": "The guest lies 1.52 Å from the nearest site, which is one of Al.", "guest's nearest atoms' distances, Å": {"Co": [1.81, 1.81, 2.3, 2.3], "Al": [1.86, 1.86]}, "guest's Bader charge, e": -1.85, "guest's Bader volume, Å³": 10.8, "quanta of the guest's vibrations across the path, meV": [89, 100], "relaxation volume, Å³": 11.4, "strain energy of the fixed cell, eV": 0.07, "atoms around the guest (x y z from it, Å)": "Co -0.81 0.00 1.62; Co -0.81 0.00 -1.62; Al 0.61 1.76 0.00; Al 0.61 -1.76 0.00; Co 1.85 0.00 -1.37; Co 1.85 0.00 1.37; Al -2.19 -1.40 0.00; Al -2.19 1.40 0.00; Al 0.57 -1.45 2.87; Al 0.57 1.45 -2.87; Al 0.57 -1.45 -2.87; Al 0.57 1.45 2.87; Co -0.86 -2.87 -1.45; Co -0.86 -2.87 1.45; Co -0.86 2.87 -1.45; Co -0.86 2.87 1.45"}, "path": {"about": "These hops can be repeated without end, with any steps between forms that differ by under 0.35 Å, which are taken to have no barrier and aren't listed. Energies here are r²SCAN's with the quicker settings, which can be 0.1 eV or more off, over form A, which is the lowest. A form with no energy wasn't fully relaxed in DFT, and its shape may be a learned potential's.", "forms": {"A": {"energy, eV": 0.0, "form": "The guest lies 1.41 Å from the nearest site, which is one of Co.", "guest's nearest atoms' distances, Å": {"Co": [1.69, 1.69], "Al": [2.07, 2.07, 2.07, 2.07]}}, "B": {"energy, eV": null, "form": "The guest lies 1.41 Å from the nearest site, which is one of Al.", "guest's nearest atoms' distances, Å": {"Al": [1.84, 1.84], "Co": [1.9, 1.9, 1.9, 1.9]}}}, "hops": [{"from": "A", "to": "B", "in which": "the guest moves 1.41 Å", "top, eV": 0.78}, {"from": "B", "to": "A", "in which": "the guest moves 1.41 Å", "top, eV": 0.78}]}, "run_times": ["a perfect crystal, relaxed in r²SCAN in VASP, 5 runs (1 to 2 atoms): 50 to 189 s each on 32 vCPUs (AMD EPYC, Intel Xeon).", "a perfect crystal, relaxed in PBEsol in VASP, 4 runs (1 to 2 atoms): 21 to 140 s each on 32 vCPUs (AMD EPYC).", "a perfect crystal, relaxed in RPBE in VASP, 4 runs (1 to 2 atoms): 27 to 172 s each on 32 vCPUs (AMD EPYC, Intel Xeon).", "a perfect crystal, relaxed in r²SCAN+rVV10 in VASP, 4 runs (1 to 2 atoms): 52 to 237 s each on 32 vCPUs (AMD EPYC).", "a reference gas, relaxed in r²SCAN in VASP, with its vibrations, 2 runs (2 to 5 atoms): 197 to 443 s each on 16 vCPUs (AMD EPYC).", "a reference gas, relaxed in PBEsol in VASP, with its vibrations, 2 runs (2 to 5 atoms): 195 to 223 s each on 16 vCPUs (AMD EPYC).", "a reference gas, relaxed in RPBE in VASP, with its vibrations, 2 runs (2 to 5 atoms): 90 to 269 s each on 16 vCPUs (AMD EPYC, Intel Xeon).", "a reference gas, relaxed in r²SCAN+rVV10 in VASP, with its vibrations, 2 runs (2 to 5 atoms): 550 to 2,214 s each on 16 vCPUs (AMD EPYC).", "single points in r²SCAN and r²SCAN+rVV10 in VASP, with Bader charges by critic2, and r²SCAN's levels on the fine mesh, 3 runs (108 to 109 atoms): 1,360 to 2,315 s each on 32 vCPUs (Intel Xeon).", "a PBEsol single point in VASP, on the coarse mesh, 3 runs (108 to 109 atoms): 536 to 904 s each on 16 vCPUs (AMD EPYC).", "a RPBE single point in VASP, on the coarse mesh, 3 runs (108 to 109 atoms): 557 to 1,068 s each on 16 vCPUs (AMD EPYC).", "a search for forms and paths with the learned potential PET-MAD-S 1.6, which only proposes structures (109 atoms): 927 s on 8 vCPUs (Intel Xeon).", "a search for forms and paths with the learned potential PET-OMat-S 1.0, which only proposes structures (109 atoms): 831 s on 8 vCPUs (AMD EPYC).", "the choice of the next runs, with any further paths from the learned potential PET-MAD-S 1.6, 3 runs: 2 s each on 4 vCPUs (AMD EPYC, Intel Xeon).", "a r²SCAN single point in VASP, to screen a proposed structure, 3 runs (109 atoms): 751 to 820 s each on 16 vCPUs (AMD EPYC).", "a r²SCAN relaxation in VASP, with the guest's force constants (109 atoms): 2,006 s on 32 vCPUs (Intel Xeon).", "a r²SCAN search for a saddle in VASP, with the guest's force constants and a descent to its ends (109 atoms): 4,065 s on 32 vCPUs (AMD EPYC).", "PBEsol single points in VASP, with and without spin, 2 runs (109 atoms): 1,607 to 2,071 s each on 16 vCPUs (AMD EPYC, Intel Xeon)."]}